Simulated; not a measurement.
{"formula": "YZr8", "space_group": "I4/mmm", "property": "relaxed structure and formation energy", "method": {"name": "r²SCAN", "program": "dft", "known_error": "On alloys and other crystals with few anions or none in our tests, it missed measured formation enthalpies by 0.05 eV per atom and volumes by 1.5% on average. Its competing phases and elements may have used any of our builds. Put on one zero, their energies agreed within 0.13 meV per atom in nine of ten, but about one magnetic run in fifty ended in another state."}, "notes": ["A learned potential took the relaxation's first steps, and DFT finished it. No distortion of lower symmetry was looked for, except any that an order of spins or orbitals brings, so the crystal may be unstable against one.", "The hull is built from a list of measured and predicted phases of these elements, in the same method. Most of those were relaxed by a learned potential and then loosely by DFT, which in a few left the potential's cell as it was.", "In our tests the cohesive energies of 22 transition metals missed by 0.4 eV per atom on average, and a compound carries its elements' errors in proportion.", "The states at the Fermi level are averaged over about 0.1 eV.", "A label such as Zr1 counts that element's sites, in the structure's order.", "The formation energy is relative to hcp Y (ferromagnetic in r²SCAN, unlike the real metal; the moments lower that metal by about 40 meV per Y atom) and ω-Zr (lower in r²SCAN than its usual form).", "Our list of phases has no other structure of this formula, so none was compared."], "values": {"formation_energy_eV_per_atom": 0.113, "energy_above_hull_meV_per_atom": 113, "cohesive_energy_eV_per_atom": 5.4, "band_gap_eV": 0.0, "states_at_fermi_level_per_eV_per_atom": 1.58, "unenhanced_sommerfeld_coefficient_mJ_per_K2_per_mol_of_atoms": 3.73, "density_g_per_cm3": 6.26, "volume_Å3_per_atom": 24.15, "magnetic_order": "none", "dimensions_of_bonding": 3, "is_polar": false, "nearest_neighbours_Å": {"Zr–Zr": 3.13, "Y–Zr": 3.29}, "neighbours": {"Y": "12 Zr at 3.29 Å [cuboctahedron]", "Zr1": "10 Zr at 3.13 to 3.36 Å and 2 Y at 3.29 Å [cuboctahedron]", "Zr2": "11 Zr (1 at 3.18, 6 at 3.20 and 4 at 3.26 Å) and 1 Y at 3.29 Å [cuboctahedron]"}, "lowest_mixture_of_other_formulas": [{"formula": "Zr", "share_of_atoms": 0.889}, {"formula": "Y", "share_of_atoms": 0.111}], "energy_above_that_mixture_meV_per_atom": 113}, "structure": {"cell": {"a": 9.768, "c": 4.556}, "sites": [["Y", "2a", 0, 0, 0], ["Zr", "8h", 0.3279, 0.3279, 0], ["Zr", "8i", 0.3371, 0, 0]], "relaxed_in": "r²SCAN", "before_relaxation": {"source": "a calculated one from the Alexandria database", "space_group": "I4/mmm", "cell": {"a": 9.704, "c": 4.584}, "sites": [["Y", "2a", 0, 0, 0], ["Zr", "8h", 0.3289, 0.3289, 0], ["Zr", "8i", 0.3368, 0, 0]]}}, "notes_on_the_results": {"notes": ["No lower state came from starting with parallel or opposed spins."]}, "run_times": {"relaxation_and_ground_state": ["The learned potential PET-MAD, first guess at the structure, which DFT may not use (9 atoms): 14 s on 4 vCPUs (Intel Xeon).", "r²SCAN single point, 10 runs: from 7 s (9 atoms, 160 k-points, light settings) to 29 s (18 atoms, 80 k-points, spin-polarised, light settings) on 4 vCPUs (AMD EPYC), summing to 2.9 min.", "r²SCAN single point (9 atoms, 160 k-points, spin-polarised, light settings): 17 s on 16 vCPUs (AMD EPYC).", "r²SCAN relaxation (9 atoms, 180 k-points, 6 steps): 24 s on 4 vCPUs (AMD EPYC).", "r²SCAN relaxation (9 atoms, 375 k-points, 5 steps): 13 s on 16 vCPUs (AMD EPYC).", "r²SCAN single point with band energies (9 atoms, 192 k-points, bands at 129 k-points): 8 s on 16 vCPUs (AMD EPYC).", "Together these used 24 vCPU-minutes."]}}